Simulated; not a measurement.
{"formula": "Ca3Y3Si4", "space_group": "Amm2", "property": "relaxed structure and formation energy", "method": {"name": "r²SCAN", "program": "dft", "known_error": "On alloys and other crystals with few anions or none in our tests, it missed measured formation enthalpies by 0.05 eV per atom and volumes by 1.5% on average. Its competing phases and elements may have used any of our builds. Put on one zero, their energies agreed within 0.13 meV per atom in nine of ten, but about one magnetic run in fifty ended in another state."}, "notes": ["A learned potential took the relaxation's first steps, and DFT finished it. No distortion of lower symmetry was looked for, except any that an order of spins or orbitals brings, so the crystal may be unstable against one.", "The hull is built from a list of measured and predicted phases of these elements, in the same method. Most of those were relaxed by a learned potential and then loosely by DFT, which in a few left the potential's cell as it was.", "In our tests the cohesive energies of 22 transition metals missed by 0.4 eV per atom on average, and a compound carries its elements' errors in proportion.", "The states at the Fermi level are averaged over about 0.1 eV.", "A label such as Ca1 counts that element's sites, in the structure's order.", "The formation energy is relative to fcc Ca, hcp Y (ferromagnetic in r²SCAN, unlike the real metal; the moments lower that metal by about 40 meV per Y atom) and diamond Si.", "Our list of phases has no other structure of this formula, so none was compared."], "structure": {"cell": {"a": 4.303, "b": 10.605, "c": 10.806}, "sites": [["Ca", "2a", 0, 0, 0], ["Ca", "4e", 0.5, 0.2469, 0.0729], ["Y", "2a", 0, 0, 0.6474], ["Y", "4d", 0, 0.1763, 0.3246], ["Si", "2b", 0.5, 0, 0.2192], ["Si", "2b", 0.5, 0, 0.4407], ["Si", "4e", 0.5, 0.1142, 0.8176]], "relaxed_in": "r²SCAN", "before_relaxation": {"source": "a guess, made by putting other elements into a known structure and scaling its cell", "space_group": "Amm2", "cell": {"a": 4.371, "b": 10.616, "c": 10.646}, "sites": [["Ca", "2a", 0, 0, 0], ["Ca", "4e", 0.5, 0.2467, 0.0732], ["Y", "2a", 0, 0, 0.6494], ["Y", "4d", 0, 0.1768, 0.324], ["Si", "2b", 0.5, 0, 0.2148], ["Si", "2b", 0.5, 0, 0.4355], ["Si", "4e", 0.5, 0.1114, 0.8225]]}}, "values": {"formation_energy_eV_per_atom": -0.657, "energy_above_hull_meV_per_atom": 60, "cohesive_energy_eV_per_atom": 4.38, "band_gap_eV": 0.0, "states_at_fermi_level_per_eV_per_atom": 0.45, "unenhanced_sommerfeld_coefficient_mJ_per_K2_per_mol_of_atoms": 1.06, "density_g_per_cm3": 3.36, "volume_Å3_per_atom": 24.65, "magnetic_order": "none", "dimensions_of_bonding": 3, "is_polar": true, "nearest_neighbours_Å": {"Si–Si": 2.39, "Ca–Si": 3.03, "Y–Si": 3.07}, "neighbours": {"Ca1": "6 Si (4 at 3.16 and 2 at 3.20 Å) and 4 Ca at 3.48 Å", "Ca2": "4 Si at 3.03 to 3.10 Å, 2 Ca at 3.48 Å and 6 Y (4 at 3.53 and 2 at 3.55 Å)", "Y1 and Y2": "6 Si at 3.07 to 3.11 Å and 4 Ca at 3.53 to 3.55 Å", "Si1 and Si3": "1 Si at 2.39 to 2.42 Å, 4 Ca at 3.03 to 3.20 Å and 4 Y at 3.07 to 3.09 Å", "Si2": "1 Si at 2.39 Å, 2 Ca at 3.04 Å and 6 Y (2 at 3.10 and 4 at 3.11 Å)"}, "shortest_distances_of_other_pairs_Å": {"Y–Y": 3.74}, "lowest_mixture_of_other_formulas": [{"formula": "Ca2Si", "space_group": "Pnma", "share_of_atoms": 0.45, "formation_energy_eV_per_atom": -0.544, "structure_is_from": "the Materials Project"}, {"formula": "YSi", "space_group": "Cmcm", "share_of_atoms": 0.35, "formation_energy_eV_per_atom": -0.9, "structure_is_from": "the Materials Project"}, {"formula": "Y5Si3", "space_group": "P6_3/mcm", "share_of_atoms": 0.2, "formation_energy_eV_per_atom": -0.784, "structure_is_from": "the Materials Project"}], "energy_above_that_mixture_meV_per_atom": 60}, "notes_on_the_results": {"notes": ["No lower state came from starting with parallel spins."]}, "run_times": {"relaxation_and_ground_state": ["The learned potential PET-MAD, first guess at the structure, which DFT may not use (10 atoms): 16 s on 4 vCPUs (AMD EPYC).", "r²SCAN single point, 5 runs (10 atoms): from 15 s (128 k-points, light settings) to 36 s (128 k-points, spin-polarised, light settings) on 4 vCPUs (AMD EPYC), summing to 2.5 min.", "r²SCAN relaxation (10 atoms, 168 k-points, 5 steps): 9 s on 16 vCPUs (AMD EPYC).", "r²SCAN single point with band energies (10 atoms, 180 k-points, bands at 171 k-points): 11 s on 16 vCPUs (AMD EPYC).", "Together these used 16 vCPU-minutes."]}}